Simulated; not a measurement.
{"formula": "Ca6Al3Si8N18", "space_group": "P1", "property": "band gap and magnetic moments under pressure", "method": {"name": "r²SCAN, from cells of slightly less and more volume with the shape and atoms relaxed, at 0 K", "program": "dft", "known_error": "In our tests of r²SCAN on nine mostly stiff crystals without moments, the gap's dE/d ln V was on average 1.0 eV from the measured one and its dE/dP 7 meV per GPa, though a soft crystal's error per GPa can be many times that, and those tests say nothing of a magnet's slopes."}, "notes": ["The remaining notes are on the crystal's structure and ground state.", "Where the moments lie on non-metals, the gap in r²SCAN can be far narrower than a hybrid functional's.", "r²SCAN can choose the wrong magnetic order, or give one to a crystal that really has none."], "caution": "The crystal's structure or ground state is in some doubt; see the notes after the results.", "structure": {"cell": {"a": 7.537, "b": 7.527, "c": 7.605, "alpha": 81.16, "beta": 79.62, "gamma": 79.94}, "sites": [["Ca", "1a", 0, 0, 0], ["Ca", "1a", 0.0239, 0.0493, 0.4222], ["Ca", "1a", 0.3139, 0.3403, 0.3359], ["Ca", "1a", 0.3457, 0.3354, 0.7507], ["Ca", "1a", 0.5603, 0.7244, 0.7174], ["Ca", "1a", 0.6826, 0.7178, 0.1008], ["Al", "1a", 0.6532, 0.3245, 0.0482], ["Al", "1a", 0.7014, 0.3943, 0.4296], ["Al", "1a", 0.9696, 0.6712, 0.3855], ["Si", "1a", 0.0312, 0.4064, 0.085], ["Si", "1a", 0.0531, 0.7217, 0.7547], ["Si", "1a", 0.2889, 0.6688, 0.0483], ["Si", "1a", 0.3545, 0.7431, 0.4181], ["Si", "1a", 0.3869, 0.0535, 0.0838], ["Si", "1a", 0.6313, 0.0072, 0.3756], ["Si", "1a", 0.7046, 0.0661, 0.7573], ["Si", "1a", 0.9396, 0.3681, 0.7118], ["N", "1a", 0.0212, 0.4925, 0.8528], ["N", "1a", 0.1122, 0.563, 0.1859], ["N", "1a", 0.1222, 0.2461, 0.5928], ["N", "1a", 0.1276, 0.7362, 0.5222], ["N", "1a", 0.1775, 0.1993, 0.1039], ["N", "1a", 0.2117, 0.7779, 0.8592], ["N", "1a", 0.3374, 0.8291, 0.1817], ["N", "1a", 0.4539, 0.9015, 0.4809], ["N", "1a", 0.4714, 0.5275, 0.4581], ["N", "1a", 0.4852, 0.5232, 0.9946], ["N", "1a", 0.4921, 0.0422, 0.869], ["N", "1a", 0.5406, 0.1364, 0.1908], ["N", "1a", 0.6897, 0.146, 0.5263], ["N", "1a", 0.7924, 0.2317, 0.8441], ["N", "1a", 0.8112, 0.3886, 0.1865], ["N", "1a", 0.8315, 0.8774, 0.2895], ["N", "1a", 0.8405, 0.5076, 0.5455], ["N", "1a", 0.8418, 0.8579, 0.7967]], "relaxed_in": "r²SCAN", "starting_structure": "a calculated one from the Materials Project"}, "values": {"gap_slope_with_pressure_meV_per_GPa": -7.3, "gap_slope_with_log_volume_eV": 1.2, "least_direct_gap_slope_with_log_volume_eV": 1.31, "log_moment_slope_with_log_volume": null, "hydrostatic_bulk_modulus_GPa": 164}, "ground_state": {"method": "r²SCAN", "program": "dft", "energy_above_hull_meV_per_atom": 87, "band_gap_eV": 0.65, "magnetic_order": "ferromagnetic", "kind_of_order_is_decided_in_this_method": false}, "notes_on_the_results": {"notes": ["With 2% less and more volume (steps of 0.02 in ln V), and the shape and atoms relaxed, in the same magnetic order, the pressure changes by +3.41 and −3.15 GPa, which is a bulk modulus of 164 GPa. Each 1% of volume changes a by 0.31%, b by 0.35% and c by 0.35%, and the angles too.", "The r²SCAN gap changes by −22 meV when squeezed and by +26 meV when stretched, so dE/d ln V is 1.20 eV and dE/dP is −7.3 meV per GPa.", "The least direct gap changes by −24 meV when squeezed and by +28 meV when stretched, so its dE/d ln V is 1.31 eV and its dE/dP is −8.0 meV per GPa.", "The moments are too weak for a slope, at 0.033 μB per atom. From the squeezed cell to the stretched one, the integral of the spin density's size is 0.033, 0.033 and 0.033 μB per atom.", "The remaining notes are on the crystal's structure and ground state.", "The magnetic order is undecided, since the lowest states are too close to rank with confidence. The spins lie 7.5 Å or more apart and hardly couple, so they would be paramagnetic at all but the lowest temperatures.", "The gap depends on the order: in r²SCAN and on the same k-points, another state, with opposed spins and no net moment, has a gap that is 0.08 eV wider."]}, "run_times": {"this_property": ["r²SCAN relaxation in a fixed cell, 9 runs (35 atoms, 108 k-points, spin-polarised): from 3.0 min (4 steps) to 7.4 min (6 steps) on 16 vCPUs (Intel Xeon), summing to 46 min.", "r²SCAN single point with band energies, 3 runs (35 atoms, 108 k-points, bands at 48 k-points, spin-polarised): 1.9 to 3.4 min each on 16 vCPUs (Intel Xeon), summing to 7.5 min.", "Together these used 14 vCPU-hours."]}}